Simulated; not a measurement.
{"formula": "SrZn3", "space_group": "Pmmn", "property": "electric field gradients and quadrupole couplings", "method": {"name": "r²SCAN", "program": "dft", "known_error": "In our tests on 74 crystals, 83 quadrupole couplings of various elements lay typically 10% from the measured ones, and within 25% four times in five, though small ones can be far off."}, "notes": ["The gradients are for atoms at rest. Vzz is the tensor's principal value of largest size. A coupling is the size of eQVzz/h, for the isotope's tabulated quadrupole moment Q (Stone, IAEA, INDC(NDS)-0833, 2021). A site's number counts its element's sites in the structure's order."], "caution": "Some of these results are doubtful; see the notes after them.", "structure": {"origin_choice": 2, "cell": {"a": 4.304, "b": 6.826, "c": 6.053}, "sites": [["Sr", "2a", 0.25, 0.25, 0.1075], ["Zn", "2b", 0.25, 0.75, 0.3409], ["Zn", "4e", 0.25, 0.0498, 0.6078]], "relaxed_in": "r²SCAN", "starting_structure": "a calculated one from the Alexandria database"}, "values": {"sites": {"Sr": {"Vzz_1e21_V_per_m2": -2.16, "asymmetry": 0.99, "isotope": "87Sr", "quadrupole_coupling_size_MHz": 15.9, "highest_NQR_line_MHz": 2.43}, "Zn1": {"Vzz_1e21_V_per_m2": 2.89, "asymmetry": 0.27, "Vzz_axis": "along c", "isotope": "67Zn", "quadrupole_coupling_size_MHz": 8.54, "highest_NQR_line_MHz": 2.53}, "Zn2": {"Vzz_1e21_V_per_m2": 5.52, "asymmetry": 0.44, "Vzz_axis": "at 83° to its shortest bond (to Zn)", "isotope": "67Zn", "quadrupole_coupling_size_MHz": 16.3, "highest_NQR_line_MHz": 4.72}}}, "ground_state": {"method": "r²SCAN", "program": "dft", "energy_above_hull_meV_per_atom": 14, "magnetic_order": "none"}, "notes_on_the_results": {"notes": ["At Sr, a coarser mesh of k-points may change the gradient by up to a quarter, or by 0.04 × 10²¹ V/m² where it is small.", "Where the asymmetry is near 1, Vzz's sign and axis say little.", "The remaining notes are on the crystal's structure and ground state.", "Learned potentials relaxed some other structures of this formula and put them higher, and DFT didn't calculate them, so one may still be lower."]}, "run_times": {"this_property": ["r²SCAN single point with electric field gradients, 2 runs (8 atoms): 12 s (1,056 k-points) and 19 s (2,268 k-points) on 16 vCPUs (AMD EPYC)."]}}